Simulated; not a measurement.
{"formula": "MgCoCr4O8", "space_group": "I-4m2", "property": "dielectric response", "method": {"name": "r²SCAN+U (U = 2.3 eV on Co and 1 eV on Cr) finite displacements for the vibrations and the Born charges, by forces and Berry phases, and HSE06 perturbation theory for the electronic permittivity, at 0 K, in its magnetic order and averaged over that order's domains", "program": "dft", "known_error": "In our tests of this method on magnetic insulators in which HSE06 gave a value, most of them with a U, the electronic permittivity was typically 5% from the measured one (12 crystals, whose mean errors reached 10%), and the static one typically 7% (15, many measured at room temperature, whose mean errors reached 21%)."}, "notes": ["Perturbation theory here doesn't take r²SCAN with spin, so the electronic permittivity is HSE06's, on the same structure.", "The indices and the reflectance, at normal incidence, hold well below the gap and above the vibrations, and the polarisability is by Clausius and Mossotti's relation. A single permittivity is a mean over directions, and the single index and the reflectance follow from the mean electronic permittivity. The principal indices are listed lowest first, and the birefringence is their spread.", "Tensors have x along a and y in the plane of a and b, and a Born tensor is that of the atom at its site's listed position, with a row for each direction of the field. An element's sites are numbered in the structure's order.", "The listed frequencies are harmonic, at Γ and transverse, with each degenerate set given once. Stability away from Γ wasn't calculated.", "The static permittivity is for a cell that keeps its shape, so it leaves out any part from a piezoelectric strain.", "The remaining notes are on the crystal's structure and ground state.", "In our tests on oxides, the gap in r²SCAN with a U missed measured ones by 0.5 eV on average, and was about as often too wide as too narrow.", "r²SCAN+U can choose the wrong magnetic order, or give one to a crystal that really has none."], "caution": "The crystal's structure or ground state is in some doubt; see the notes after the results.", "structure": {"cell": {"a": 5.915, "c": 8.311}, "sites": [["Mg", "2a", 0, 0, 0], ["Co", "2c", 0, 0.5, 0.25], ["Cr", "8i", 0.2504, 0, 0.3743], ["O", "8i", 0.2263, 0, 0.6139], ["O", "8i", 0.2734, 0, 0.1347]], "relaxed_in": "r²SCAN+U (U = 2.3 eV on Co and 1 eV on Cr)", "starting_structure": "a calculated one from the Open Quantum Materials Database"}, "values": {"static_permittivity": 9.09, "electronic_permittivity": 4.32, "ionic_permittivity": 4.77, "refractive_index": 2.08, "principal_refractive_indices": [2.077, 2.077, 2.08], "birefringence": 0.003, "reflectance_below_the_gap": 0.123, "electronic_polarisability_Å3_per_formula_unit": 18.2, "static_permittivity_tensor": [[9.15, 0, 0], [0, 9.15, 0], [0, 0, 8.99]], "electronic_permittivity_tensor": [[4.32, 0, 0], [0, 4.32, 0], [0, 0, 4.33]], "born_charges_e": [{"site": "Mg", "mean": 2.24, "tensor": [[2.25, 0, 0], [0, 2.25, 0], [0, 0, 2.24]]}, {"site": "Co", "mean": 2.34}, {"site": "Cr", "mean": 2.99, "tensor": [[3.61, 0, -0.9], [0, 2.4, 0], [-0.9, 0, 2.96]]}, {"site": "O1", "mean": -2.11, "tensor": [[-2.14, 0, -0.02], [0, -2.09, 0], [-0.05, 0, -2.09]]}, {"site": "O2", "mean": -2.03, "tensor": [[-1.9, 0, 0.21], [0, -2.18, 0], [0.22, 0, -2.01]]}], "infrared_active_frequencies_cm-1": [198, 203, 207, 268, 280, 401, 412, 426, 454, 474, 479, 526, 528, 600, 602, 617, 622], "permittivity_that_each_adds": [0.22, 0.09, 0.0, 0.02, 0.04, 0.31, 0.2, 0.01, 0.0, 2.21, 0.98, 0.0, 0.0, 0.16, 0.07, 0.29, 0.16], "other_optical_frequencies_cm-1": [207, 307, 315, 427, 448, 448, 457, 463, 485, 486, 640, 684], "highest_polar_longitudinal_frequency_cm-1": 729}, "ground_state": {"method": "r²SCAN+U", "program": "dft", "energy_above_hull_meV_per_atom": 1, "magnetic_order": "antiferromagnetic"}, "notes_on_the_results": {"notes": ["Of the 4.77 that the ions add to the mean permittivity, 2.21 comes from the vibration at 474 cm⁻¹ (kinetic energy 67% O and 33% Cr) and 0.98 from that at 479 cm⁻¹ (68% O and 32% Cr). The lowest vibration that adds 0.1 or more is at 198 cm⁻¹ (66% Co, 21% Cr and 12% O), and adds 0.22. The polar vibrations' mean frequency, weighted by what each adds and taken over inverse squares, is 414 cm⁻¹.", "The lowest optical vibration's kinetic energy is 66% Co, 21% Cr and 12% O, and the highest one's 100% O.", "For comparison, the crystal was relaxed again and calculated wholly in PBEsol, with a U of 3.32 eV on Co and 2.8 eV on Cr. Its volume there is 0.6% smaller. Its gap on the k-mesh is then 2.51 eV. That gives a mean electronic permittivity of 5.23 and a static one of 9.93, with the lowest vibration at 193 cm⁻¹. That relaxation, and any run in PBEsol with phonons or Berry phases, count in this record's times, but not in its values.", "The remaining notes are on the crystal's structure and ground state.", "The crystal's structure is within 0.1 Å of space group F-43m.", "In rougher runs, whose k-points may differ, another magnetic order lies only 0.5 meV per Co or Cr atom above the one that is given, and has a gap in r²SCAN+U that is about 0.3 eV narrower.", "In its magnetic order, a distortion strains the crystal by up to 0.4% and shifts atoms by up to 0.01 Å, which is averaged out in the structure that is given."]}, "run_times": {"this_property": ["r²SCAN+U finite-difference Γ-point phonons with their ground state (28 atoms, 32 k-points, spin-polarised): 27 min on 16 vCPUs (Intel Xeon).", "r²SCAN+U single point with Berry-phase polarisation, 51 runs (28 atoms, 48 k-points, spin-polarised): 12 to 58 s each on 16 vCPUs, summing to 25 min.", "HSE06 single point (28 atoms, 15 k-points, spin-polarised): 2.5 min on 16 vCPUs (AMD EPYC).", "HSE06 DFPT permittivity and Born charges with their ground state (28 atoms, 15 k-points, further k-points of its own for the field's response, spin-polarised): 3.2 min on 32 vCPUs (Intel Xeon).", "PBEsol+U single point, 2 runs (28 atoms, 32 k-points, spin-polarised): 24 to 27 s each on 4 vCPUs (AMD EPYC).", "PBEsol+U single point (28 atoms, 192 k-points, spin-polarised): 34 s on 16 vCPUs (AMD EPYC).", "PBEsol+U search for the lowest filling of the orbitals (28 atoms, 15 k-points, spin-polarised, light settings): 63 s on 4 vCPUs (AMD EPYC).", "PBEsol+U relaxation (28 atoms, 32 k-points, spin-polarised, 5 steps): 19 s on 16 vCPUs (AMD EPYC).", "PBEsol+U single point with band energies, 3 runs (28 atoms, 192 k-points, spin-polarised): from 40 s (bands at 43 k-points) to 54 s (bands at 87 k-points) on 16 vCPUs (AMD EPYC), summing to 2.3 min.", "PBEsol+U DFPT Γ-point phonons, permittivity and Born charges with their ground state (28 atoms, 64 k-points, further k-points of its own for the field's response, spin-polarised): 2.3 min on 16 vCPUs (AMD EPYC).", "Together these used 18 vCPU-hours."]}}